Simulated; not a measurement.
{"material": "amorphous Si₄₃C₃₆H₂₁ at 2.448 g/cm³", "family": "covalent amorphous films", "design": {"base": "Si", "second": "C", "second_percent": 36, "third": "H", "third_percent": 21, "fourth": null, "fourth_percent": 0, "packing": 102}, "nominal_atomic_percent": {"C": 36.0, "H": 21.0, "Si": 43.0}, "method": "One cell of this glass, which learned potentials quenched from the melt and DFT then relaxed. One cell's values scatter about the glass's. Springs hindered gas molecules from forming while it was hot, and where there is Si they also hinder any O from bonding to C or H. The density is an input. So fast a quench leaves far more dangling bonds than a real film has, and the composition may really crystallise or unmix. VASP then calculated the cells in r²SCAN+rVV10 at one k-point, without spin. A cell counts as relaxed if no force is over 0.15 eV/Å. A learned potential proposes how the ions follow a strain or a field, and directions in which it slides are pinned. That can leave one cell's modulus a fifth too high. The moduli are Voigt's averages, an upper bound. Neighbours are counted within 0.4 Å of the sum of their covalent radii but not across four-membered rings, and their means are over the atoms other than hydrogen. The mean bond length averages each kind of bond's median, and leaves out bonds to hydrogen. The formation energy is from the elements' crystals and molecules, whose runs had their own cutoff and k-meshes, with no correction. The electrons' responses are plain r²SCAN's. The spectrum is of independent electrons on a finer mesh, with the empty bands raised by HSE06's shift. The index is at 633 nm, from ε∞ in a finite field, with that spectrum's dispersion. A defect's absorption can pull a cell's index below √ε∞.", "check_against_measurements": {"summary": "Against measurements on deposited films, at their measured densities, this method's mean error, and its root-mean-square error in a change, were: Young's modulus 15% high and 31% (9 cases, and 4 with no value); index 31% high and 76% (10 cases, and 7 with no value); dielectric constant κ 4% low and 23% (13 cases, and 1 with no value). Over amorphous materials of all sorts, they were 1% high and 2% for 50 bond lengths, and 1% high and 13% for 53 coordination numbers. The index did no better than predicting no change. No formation energy or thermal conductivity was compared.", "properties": {"Young's modulus": {"bar": "missed, with an error in a change of 31%, against a bar of 22% and 143% for predicting no change", "least_change_taken_as_resolved": "37%"}, "dielectric constant κ": {"bar": "missed, with an error in a change of 23%, against a bar of 15% and 40% for predicting no change", "least_change_taken_as_resolved": "27%"}, "mean bond length": {"bar": "missed, with an error in a change of 2.7% among films, against a bar of 2% and 22% for predicting no change", "least_change_taken_as_resolved": "4%"}, "mean coordination number": {"bar": "missed, with an error in a change of 13% (15% among films), against a bar of 10% and 69% for predicting no change", "least_change_taken_as_resolved": "17%"}}, "failed": {"refractive index": "an error in a change of 76%, against a bar of 3.5% and 18% for predicting no change"}}, "atoms_in_the_cell": {"C": 41, "H": 24, "Si": 49}, "density_g_per_cm3": 2.448, "youngs_modulus_gpa": 181.607, "mean_coordination": 3.989, "mean_bond_length_angstrom": 1.924, "formation_energy_ev_per_atom": 0.118, "pressure_gpa": -3.022, "static_dielectric_constant": 9.641, "refractive_index": 2.609, "bulk_modulus_gpa": 100.402, "shear_modulus_gpa": 75.762, "electronic_dielectric_constant": 6.158, "hse06_gap_between_levels_at_gamma_ev": 2.274, "failures": [], "structure_from_the_learned_potential": {"cubic_cell_side_angstrom": 10.869, "positions_angstrom": {"C": [[4.016, 8.567, 5.409], [2.736, 5.836, 4.932], [7.296, 6.859, 0.686], [4.418, 6.509, 7.706], [5.293, 10.789, 3.327], [5.393, 4.095, 0.7], [4.147, 6.884, 10.689], [9.335, 8.873, 0.301], [3.002, 2.287, 10.669], [6.759, 2.31, 2.233], [7.698, 1.164, 4.939], [6.658, 5.32, 9.388], [2.829, 0.535, 1.845], [4.92, 0.636, 6.388], [6.664, 9.319, 6.25], [2.384, 0.228, 4.604], [2.858, 9.776, 10.603], [10.555, 0.369, 4.656], [9.849, 8.127, 6.659], [9.892, 6.313, 9.326], [7.391, 8.042, 8.976], [0.999, 8.319, 4.701], [10.529, 5.691, 5.757], [6.766, 3.495, 6.811], [3.841, 3.699, 6.24], [2.219, 9.417, 7.291], [6.537, 8.219, 3.358], [3.254, 8.318, 2.412], [3.553, 2.839, 3.073], [7.567, 2.402, 9.916], [0.802, 7.108, 0.588], [5.147, 2.545, 8.822], [5.677, 6.102, 5.172], [9.277, 7.644, 3.162], [7.751, 6.411, 6.934], [4.525, 9.402, 8.543], [8.193, 10.751, 2.279], [0.423, 9.689, 2.125], [1.298, 3.113, 5.367], [5.755, 9.481, 0.505], [5.606, 0.191, 0.251]], "H": [[9.412, 2.776, 6.364], [9.727, 3.225, 8.494], [0.411, 8.792, 9.059], [8.984, 10.526, 6.718], [5.65, 4.471, 3.391], [2.727, 5.63, 1.819], [5.496, 5.882, 4.122], [1.085, 4.511, 10.276], [10.148, 0.779, 0.496], [2.126, 6.039, 9.054], [7.455, 5.521, 3.003], [8.041, 1.323, 7.556], [10.086, 4.849, 0.826], [8.012, 4.696, 4.742], [9.557, 3.478, 4.387], [10.188, 2.696, 10.715], [0.985, 2.759, 1.823], [0.378, 4.71, 3.398], [9.425, 2.311, 2.833], [9.689, 0.885, 9.11], [1.096, 1.009, 6.894], [1.672, 4.896, 7.353], [8.185, 4.238, 0.918], [0.76, 1.582, 9.191]], "Si": [[8.025, 8.338, 7.128], [5.809, 10.363, 7.676], [7.631, 6.896, 2.528], [5.788, 8.023, 5.109], [6.172, 0.087, 5.079], [8.212, 1.578, 3.2], [2.164, 9.747, 1.491], [6.703, 3.604, 8.703], [3.628, 0.882, 3.407], [10.208, 7.374, 4.827], [9.591, 6.356, 7.309], [0.843, 8.458, 6.585], [1.399, 6.135, 6.234], [1.024, 1.262, 5.414], [10.454, 8.072, 1.747], [8.038, 2.238, 6.389], [10.582, 7.972, 10.063], [0.087, 5.512, 10.703], [2.821, 10.275, 8.801], [3.765, 8.242, 7.278], [4.24, 3.542, 10.113], [5.056, 2.513, 6.944], [8.171, 9.265, 3.498], [8.986, 10.676, 5.24], [7.416, 8.59, 10.798], [2.74, 6.957, 1.143], [6.251, 1.085, 9.514], [4.412, 8.726, 10.279], [3.744, 0.563, 0.268], [3.583, 5.795, 9.255], [6.339, 6.642, 8.169], [3.368, 10.312, 5.896], [9.375, 2.251, 9.566], [2.178, 3.362, 7.037], [10.783, 4.185, 4.72], [2.372, 2.303, 1.595], [0.816, 10.06, 3.946], [7.123, 3.245, 0.673], [5.77, 5.831, 0.147], [9.74, 10.449, 1.24], [2.746, 7.711, 4.239], [5.246, 3.431, 2.461], [8.102, 6.414, 9.866], [7.112, 5.114, 5.824], [4.206, 5.547, 6.101], [2.211, 1.78, 8.972], [6.418, 0.547, 1.885], [2.876, 3.83, 4.584], [5.138, 9.068, 2.421]]}}, "structure_relaxed_by_dft": {"cubic_cell_side_angstrom": 10.869, "positions_angstrom": {"C": [[4.017, 8.576, 5.409], [2.744, 5.841, 4.93], [7.304, 6.862, 0.695], [4.42, 6.512, 7.705], [5.298, 10.789, 3.323], [5.396, 4.094, 0.695], [4.147, 6.889, 10.698], [9.337, 8.875, 0.297], [2.992, 2.299, 10.669], [6.751, 2.318, 2.225], [7.685, 1.173, 4.934], [6.647, 5.32, 9.393], [2.819, 0.536, 1.845], [4.901, 0.638, 6.381], [6.662, 9.32, 6.26], [2.377, 0.229, 4.593], [2.858, 9.78, 10.607], [10.556, 0.366, 4.665], [9.853, 8.125, 6.66], [9.913, 6.311, 9.329], [7.402, 8.03, 8.973], [0.994, 8.306, 4.699], [10.522, 5.68, 5.768], [6.774, 3.51, 6.804], [3.848, 3.705, 6.225], [2.228, 9.437, 7.284], [6.546, 8.213, 3.359], [3.247, 8.319, 2.418], [3.542, 2.842, 3.064], [7.574, 2.406, 9.906], [0.809, 7.097, 0.6], [5.145, 2.531, 8.816], [5.686, 6.111, 5.163], [9.266, 7.627, 3.169], [7.761, 6.404, 6.931], [4.516, 9.409, 8.545], [8.201, 10.763, 2.271], [0.417, 9.678, 2.131], [1.296, 3.118, 5.358], [5.766, 9.475, 0.514], [5.605, 0.191, 0.237]], "H": [[9.428, 2.692, 6.407], [9.756, 3.269, 8.513], [0.448, 8.782, 9.061], [8.957, 10.5, 6.702], [5.638, 4.463, 3.415], [2.738, 5.604, 1.815], [5.492, 5.899, 4.11], [1.111, 4.499, 10.299], [10.172, 0.796, 0.502], [2.134, 6.047, 9.059], [7.431, 5.476, 2.982], [7.966, 1.289, 7.558], [10.084, 4.83, 0.836], [8.011, 4.704, 4.701], [9.546, 3.433, 4.435], [10.207, 2.685, 10.734], [0.96, 2.789, 1.826], [0.35, 4.725, 3.398], [9.417, 2.344, 2.837], [9.712, 0.914, 9.091], [1.13, 1.03, 6.903], [1.675, 4.908, 7.365], [8.188, 4.249, 0.896], [0.744, 1.592, 9.21]], "Si": [[8.028, 8.331, 7.131], [5.803, 10.365, 7.666], [7.628, 6.867, 2.54], [5.786, 8.024, 5.105], [6.16, 0.092, 5.069], [8.201, 1.601, 3.198], [2.157, 9.746, 1.499], [6.7, 3.601, 8.699], [3.631, 0.885, 3.397], [10.196, 7.374, 4.83], [9.599, 6.348, 7.334], [0.838, 8.479, 6.585], [1.398, 6.147, 6.217], [1.024, 1.266, 5.408], [10.446, 8.057, 1.753], [8.025, 2.221, 6.403], [10.597, 7.976, 10.072], [0.095, 5.496, 10.716], [2.813, 10.276, 8.805], [3.768, 8.246, 7.277], [4.251, 3.531, 10.111], [5.059, 2.512, 6.934], [8.176, 9.268, 3.479], [8.976, 10.68, 5.228], [7.419, 8.595, 10.797], [2.737, 6.947, 1.152], [6.257, 1.082, 9.506], [4.414, 8.733, 10.283], [3.743, 0.573, 0.273], [3.59, 5.811, 9.258], [6.346, 6.636, 8.164], [3.375, 10.322, 5.882], [9.389, 2.276, 9.571], [2.181, 3.367, 7.016], [10.765, 4.175, 4.721], [2.344, 2.301, 1.598], [0.818, 10.055, 3.955], [7.124, 3.247, 0.662], [5.773, 5.842, 0.155], [9.754, 10.457, 1.235], [2.748, 7.716, 4.244], [5.24, 3.437, 2.455], [8.111, 6.398, 9.877], [7.125, 5.12, 5.8], [4.219, 5.547, 6.092], [2.195, 1.79, 8.985], [6.421, 0.551, 1.874], [2.879, 3.833, 4.571], [5.139, 9.066, 2.429]]}}, "run_times": ["melt and quenches on learned NEPs in LAMMPS, and an anneal on PET-MAD-S 1.6, 6 runs (114 to 116 atoms): 2,999 to 3,363 s each on 4 vCPUs (Intel Xeon).", "r²SCAN+rVV10 relaxation in VASP, 6 runs (114 to 116 atoms): 195 to 866 s each on 16 vCPUs (AMD EPYC, Intel Xeon).", "r²SCAN response to a field in VASP, 4 runs (114 to 116 atoms): 569 to 1,275 s each on 16 vCPUs (AMD EPYC).", "r²SCAN+rVV10 force constants in VASP, 4 runs (114 to 116 atoms): 402 to 458 s each on 16 vCPUs (Intel Xeon).", "r²SCAN+rVV10 elastic constants in VASP, 6 runs (114 to 116 atoms): 591 to 911 s each on 16 vCPUs (AMD EPYC, Intel Xeon).", "HSE06 levels in VASP, 4 runs (114 to 116 atoms): 70 to 105 s each on 16 vCPUs (AMD EPYC, Intel Xeon).", "r²SCAN optical spectrum in VASP, 4 runs (114 to 116 atoms): 314 to 407 s each on 16 vCPUs (AMD EPYC)."]}